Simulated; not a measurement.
{"formula": "PdSnF6", "space_group": "P-31c", "property": "band gap and magnetic moments under pressure", "method": {"name": "r²SCAN, from cells of slightly less and more volume with the shape and atoms relaxed, at 0 K", "program": "dft", "known_error": "In our tests of r²SCAN on nine mostly stiff crystals without moments, the gap's dE/d ln V was on average 1.0 eV from the measured one and its dE/dP 7 meV per GPa, though a soft crystal's error per GPa can be many times that, and those tests say nothing of a magnet's slopes."}, "notes": ["The slopes leave out spin–orbit coupling, which can change them.", "The remaining notes are on the crystal's structure and ground state.", "r²SCAN can choose the wrong magnetic order, or give one to a crystal that really has none."], "caution": "Some of these results are doubtful; see the notes after them.", "structure": {"cell": {"a": 5.083, "c": 9.83}, "sites": [["Pd", "2c", "1/3", "2/3", 0.25], ["Sn", "2b", 0, 0, 0], ["F", "12i", -0.0005, 0.3159, 0.1173]], "relaxed_in": "r²SCAN", "starting_structure": "a calculated one from the Alexandria database"}, "values": {"gap_slope_with_pressure_meV_per_GPa": 21.3, "gap_slope_with_log_volume_eV": -0.87, "least_direct_gap_slope_with_log_volume_eV": -1.15, "log_moment_slope_with_log_volume": -0.07, "hydrostatic_bulk_modulus_GPa": 40.7}, "ground_state": {"method": "r²SCAN", "program": "dft", "energy_above_hull_meV_per_atom": 6, "band_gap_eV": 2.42, "band_gap_with_spin_orbit_eV": 2.34, "magnetic_order": "antiferromagnetic"}, "notes_on_the_results": {"notes": ["With 2% less and more volume (steps of 0.02 in ln V), and the shape and atoms relaxed, in the same magnetic order, the pressure changes by +0.87 and −0.76 GPa, which is a bulk modulus of 40.7 GPa. Each 1% of volume changes a by 0.45% and c by 0.09%.", "The r²SCAN gap changes by +16 meV when squeezed and by −18 meV when stretched, so dE/d ln V is −0.87 eV and dE/dP is 21.3 meV per GPa.", "The least direct gap changes by +22 meV when squeezed and by −24 meV when stretched, so its dE/d ln V is −1.15 eV and its dE/dP is 28.1 meV per GPa.", "The integral of the spin density's size, which is 0.25 μB per atom, changes by +0.13% when squeezed and by −0.13% when stretched, so d ln m/d ln V is −0.07.", "A slope of under 1 eV in the volume is within the method's error, so even its sign is unsure.", "The remaining notes are on the crystal's structure and ground state.", "The crystal lies 6 meV per atom above another structure of this formula, one built by analogy with a form of NiSnF₆, in space group R-3.", "Without a U, the gap in r²SCAN of a compound with moments on an open d shell can be several times too narrow."]}, "run_times": {"this_property": ["r²SCAN relaxation in a fixed cell, 5 runs (16 atoms, 256 k-points, spin-polarised): from 19 s (1 step) to 31 s (5 steps) on 16 vCPUs (AMD EPYC), summing to 2.2 min.", "r²SCAN single point with band energies, 3 runs (16 atoms, 256 k-points, bands at 31 k-points, spin-polarised): 16 to 21 s each on 16 vCPUs (AMD EPYC), summing to 54 s.", "Together these used 49 vCPU-minutes."]}}